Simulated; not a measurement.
{"subject": "A step of wet etching: the Si–N bond of Si(NH₂)₃–N(SiH₃)₂, attacked in water by H₂SO₄, with 3 further water molecules", "context": "The cluster is a free molecule that stands for one site of silicon nitride, with no lattice to hold it. The etchant is met in hot sulfuric acid. Clusters and etchants are crossed systematically, so this needn't be a workable etch, and one step's rate isn't a film's etch rate.", "cluster_smiles": "N[Si:1](N)(N)[N:2]([SiH3])[SiH3]", "etchant_smiles": "[OH:3]S(O)(=O)=O", "numbered_atoms": "1 is the centre, 2 leaves it, and 3 or an atom like it attacks. Protons on N, O, S and halogens are free to move, so the names are of the starting forms.", "total_charge": 0, "method": {"search": "A learned potential (OrbMol-v2), with a correction for the solvent that we fitted to DFT, searched at random for the complexes, intermediates and saddles, with protons passing directly or by way of the other molecules. It kept only paths on which the named etchant breaks the named bond, though a water may bind the centre too, and which leave the cluster's other bonds whole. So an attack by another of the molecules, on another bond or on a capping group may be faster. Most of that search ran on a quicker network that we taught to copy the potential, which then refined the lowest. All structures are closed shells, so no path by way of radicals, or of the solid's own electrons and holes, was searched.", "structures_and_vibrations": "B3LYP-D4 in PySCF, in a C-PCM continuum of water with SMD's radii (but at least 2 Å for metals), then converged the lowest candidates, followed each saddle downhill to both its ends by relaxations in short steps, and gave the vibrations, by differences of its forces. Its basis is def2-SVP on H to F, and def2-TZVP on heavier atoms without the main groups' f functions, with diffuse functions on N, chalcogens and halogens. Every structure, vibration and energy here is from DFT or beyond. ", "energies": "Final energies are single points by PySCF, in the def2-TZVPD basis with density fitting, in SMD's continuum of water at 25 °C, with SMD18's radii for Br and I and at least 2 Å for each metal. Elements past Kr have def2's scalar-relativistic core potentials, and there is no other relativity, no spin–orbit coupling and no counterpoise correction. The second continuum is C-PCM, with 1.2 times the van der Waals radii (1.32 Å for H, and at least 2.4 Å for metals) and no surface tensions. The values in a vacuum are on the same structures. There most ions with two or more negative charges don't bind their last electrons, which only the basis holds in. CCSD(T) is a composite estimate of its basis limit in a vacuum, with ωB97M-V's solvation energy added: Hartree–Fock in quadruple zeta, MP2's correlation extrapolated from triple and quadruple zeta (both by PySCF), and Psi4's DLPNO-CCSD(T) less its local MP2 in triple zeta, with its normal cut-offs, but for a tight one on pairs and looser ones on triples. The bases are jun-cc-pV(n+d)Z for H, B to F and Al to Cl, cc-pwCVnZ for the d block, and aug-cc-pwCVnZ less its highest diffuse shell for the heavier p block, with core potentials from Cu on. The d block's outer cores and the heavier p block's d shells are correlated, and other cores are frozen. On 14 small reactions of ours, the local approximation was 0.014 eV (0.6% of their mean size) from canonical CCSD(T) on average, and at most 0.04 eV (3%), and bound every complex a little too weakly.", "charges_and_bond_orders": "Charges, Wiberg's bond orders (both in intrinsic atomic orbitals) and frontier levels are ωB97M-V's in SMD. Atoms are numbered by their lines in that point's own structure, and angles are in degrees.", "free_energies": "A free energy adds to each method's energy the zero-point and thermal terms of a rigid rotor and harmonic oscillator, with Grimme's free-rotor entropy for soft modes, at 1 mol/L. Each state is the lowest arrangement that was found for it, with no symmetry number or entropy of conformers, so values are for one bond. Changes of conformer and of hydrogen bonds, the moves of protons away from an intermediate's centre or within the reactants' and products' complexes, and a metal's uptake of water are all taken to be fast.", "barriers_and_rates": "The barrier is the largest rise in free energy along the path, from the separate reactants, their complex, or any intermediate that is reached before that rise's top. B3LYP-D4, with estimated thermal terms, judges which minima off the path are so reached. But where such a minimum seemed deep enough to raise the barrier, and its way in lay within about 30 kJ/mol of that top, ωB97M-V at 25 °C settles it for all methods. Every method's barrier is along the path that is lowest by ωB97M-V, which needn't be its own lowest. Rates are Eyring's, with no tunnelling or recrossing. The continuum is that of pure water at 25 °C at every temperature, which is a rough stand-in for a hot or concentrated bath, and its own entropy is counted in the energy. Bringing molecules together costs a gas's entropy here, so a barrier from the separate reactants probably grows too fast with temperature, by roughly 15 kJ/mol in 100 K, and these rates give no reliable activation energy."}, "known_errors": "These calculations missed their check against measurements, in every method. On 31 measured rates of molecules in water, ωB97M-V's barriers are 13 kJ/mol (17%) off on average, which is over a hundredfold in rate. It orders 49 of 53 clearly different pairs of molecules' rates rightly, but its differences are about as far off as the measured ones are large. Against 19 etch rates of Si, Ge and their compounds, each taken as one site's barrier, it's 27 kJ/mol (30%) off, and orders only 16 of 21 clear pairs rightly, so it doesn't predict selectivities. Its 22 activation energies are 30 kJ/mol (51%) too low on average. No molecule tested an oxidation, fluoride's attack on Si, or any bond of Si or Ge but Si–O, and nothing tested HfO₂, ZrO₂, a low-k film or any III–V compound but AlN. For Si–N bonds, ωB97M-V's barriers are 38 kJ/mol (40%) too low on average against six etch rates of silicon nitride, and they wrongly make it faster than silica in dilute HF. In our own tests, three new searches in place of the one, with an earlier and less thorough way of following them up, moved 102 barriers by 4 kJ/mol (6%) on average, 13 of them by over 10, and by at most 26. Converging and vibrating the structures again in a triple-zeta basis on every atom moved 21 smaller cases' barriers by 1.2 kJ/mol (1.4%) on average, and by at most 4. The forces leave out the grid's response. Adding it, on a finer grid, moved 34 structures' free energies by 0.3 kJ/mol on average (0.4% of a typical barrier), and by at most 3.", "separate_reactants": {"about": "The zero of every level is the cluster alone at 1 mol/L, and the etchant together with its waters at 1 mol/L, each in the continuum. That leaves out the coming together of HSO₄⁻ and H₃O⁺ from a dilute bath, whose free energy is +21 kJ/mol by ωB97M-V at 1 mol/L, from three waters round each.", "cluster": {"centre": "Si2", "centre's_charge": 1.73, "centre's_neighbours": [{"atoms": "Si2–N5", "group": "N(Si)(Si), which leaves", "length_ang": 1.753, "bond_order": 0.69, "charge": -1.33, "hydrogen_bonds_accepted": 0}, {"atoms": "Si2–N1", "group": "NH₂", "length_ang": 1.714, "bond_order": 0.82, "charge": -1.05, "hydrogen_bonds_accepted": 0, "angle_from_the_leaving_atom": 118}, {"atoms": "Si2–N3", "group": "NH₂", "length_ang": 1.719, "bond_order": 0.8, "charge": -1.04, "hydrogen_bonds_accepted": 0, "angle_from_the_leaving_atom": 104}, {"atoms": "Si2–N4", "group": "NH₂", "length_ang": 1.718, "bond_order": 0.8, "charge": -1.04, "hydrogen_bonds_accepted": 0, "angle_from_the_leaving_atom": 104}], "highest_filled_eV": -9.353, "lowest_empty_eV": 0.843}, "etchant_with_its_waters": {"molecules": "HSO₄⁻ + H₃O⁺ + 2 H₂O", "highest_filled_eV": -10.471, "imaginary_modes_counted_as_real_per_cm": ["7i"]}}, "mechanism": "associative: the centre takes a new group, and the bond breaks afterwards", "lowest_path_found": [{"point": "the reactants' complex", "molecules": "Si₃H₁₄N₄²⁺ + SO₄²⁻ + 3 H₂O", "free_energy_at_25_C_kJ_per_mol": {"ωB97M-V": -27.6, "PBE0-D3(BJ)": -40.1, "r²SCAN-D4": -33.9, "LC-ωPBE-D3(BJ)": -36.7, "ωB97M-V in C-PCM": -26.9}, "energy_without_thermal_terms_by_ωB97M-V_kJ_per_mol": -96.5, "centre": "Si2", "centre's_charge": 1.79, "centre's_neighbours": [{"atoms": "Si2–N5", "group": "N(Si)(Si), which leaves", "length_ang": 1.69, "bond_order": 0.86, "charge": -1.32, "hydrogen_bonds_accepted": 0}, {"atoms": "Si2–N1", "group": "NH₃", "length_ang": 1.804, "bond_order": 0.61, "charge": -0.82, "hydrogen_bonds_accepted": 0, "angle_from_the_leaving_atom": 110}, {"atoms": "Si2–N3", "group": "NH₃", "length_ang": 1.799, "bond_order": 0.62, "charge": -0.82, "hydrogen_bonds_accepted": 0, "angle_from_the_leaving_atom": 113}, {"atoms": "Si2–N4", "group": "NH₂", "length_ang": 1.674, "bond_order": 0.92, "charge": -1.03, "hydrogen_bonds_accepted": 0, "angle_from_the_leaving_atom": 113}]}, {"point": "saddle 1", "what": "Between the two ends of its descents, Si2–O14 forms.", "unstable_mode_per_cm": "45i", "that_mode_mostly_changes": ["Si2–O14"], "free_energy_at_25_C_kJ_per_mol": {"ωB97M-V": -16.2, "PBE0-D3(BJ)": -18.0, "r²SCAN-D4": -15.3, "LC-ωPBE-D3(BJ)": -23.3, "ωB97M-V in C-PCM": -8.9}, "energy_without_thermal_terms_by_ωB97M-V_kJ_per_mol": -89.0, "centre": "Si2", "centre's_charge": 1.76, "centre's_neighbours": [{"atoms": "Si2–N5", "group": "N(Si)(Si), which leaves", "length_ang": 1.692, "bond_order": 0.84, "charge": -1.32, "hydrogen_bonds_accepted": 0}, {"atoms": "Si2–N1", "group": "NH₂", "length_ang": 1.673, "bond_order": 0.93, "charge": -1.01, "hydrogen_bonds_accepted": 0, "angle_from_the_leaving_atom": 116}, {"atoms": "Si2–N3", "group": "NH₃", "length_ang": 1.811, "bond_order": 0.61, "charge": -0.8, "hydrogen_bonds_accepted": 0, "angle_from_the_leaving_atom": 112}, {"atoms": "Si2–N4", "group": "NH₃", "length_ang": 1.838, "bond_order": 0.58, "charge": -0.79, "hydrogen_bonds_accepted": 0, "angle_from_the_leaving_atom": 109}, {"atoms": "Si2–O14", "group": "OH₂", "length_ang": 2.709, "bond_order": 0.09, "charge": -0.79, "hydrogen_bonds_accepted": 0, "angle_from_the_leaving_atom": 85}]}, {"point": "intermediate 1", "what": "an adduct", "molecules": "Si₃H₁₆N₄O²⁺ + SO₄²⁻ + 2 H₂O", "free_energy_at_25_C_kJ_per_mol": {"ωB97M-V": -40.5, "PBE0-D3(BJ)": -45.8, "r²SCAN-D4": -46.3, "LC-ωPBE-D3(BJ)": -52.3, "ωB97M-V in C-PCM": -34.1}, "energy_without_thermal_terms_by_ωB97M-V_kJ_per_mol": -119.0, "centre": "Si2", "centre's_charge": 1.73, "centre's_neighbours": [{"atoms": "Si2–N5", "group": "N(Si)(Si), which leaves", "length_ang": 1.734, "bond_order": 0.75, "charge": -1.33, "hydrogen_bonds_accepted": 0}, {"atoms": "Si2–N1", "group": "NH₂", "length_ang": 1.691, "bond_order": 0.91, "charge": -1.01, "hydrogen_bonds_accepted": 0, "angle_from_the_leaving_atom": 127}, {"atoms": "Si2–N3", "group": "NH₃", "length_ang": 1.979, "bond_order": 0.45, "charge": -0.76, "hydrogen_bonds_accepted": 0, "angle_from_the_leaving_atom": 94}, {"atoms": "Si2–N4", "group": "NH₃", "length_ang": 1.861, "bond_order": 0.55, "charge": -0.79, "hydrogen_bonds_accepted": 0, "angle_from_the_leaving_atom": 113}, {"atoms": "Si2–O14", "group": "OH₂", "length_ang": 1.838, "bond_order": 0.46, "charge": -0.72, "hydrogen_bonds_accepted": 0, "angle_from_the_leaving_atom": 92}], "imaginary_modes_counted_as_real_per_cm": ["8i"]}, {"point": "saddle 2", "what": "Between the two ends of its descents, H20 moves from O14 to O8.", "unstable_mode_per_cm": "723i", "that_mode_mostly_changes": ["O8–H20", "O14–H20"], "free_energy_at_25_C_kJ_per_mol": {"ωB97M-V": -47.3, "PBE0-D3(BJ)": -51.9, "r²SCAN-D4": -54.8, "LC-ωPBE-D3(BJ)": -57.8, "ωB97M-V in C-PCM": -47.2}, "energy_without_thermal_terms_by_ωB97M-V_kJ_per_mol": -117.5, "note": "By ωB97M-V, with the thermal terms, it lies under a neighbouring minimum, and so is no barrier from that side.", "centre": "Si2", "centre's_charge": 1.72, "centre's_neighbours": [{"atoms": "Si2–N5", "group": "N(Si)(Si), which leaves", "length_ang": 1.74, "bond_order": 0.74, "charge": -1.33, "hydrogen_bonds_accepted": 0}, {"atoms": "Si2–N1", "group": "NH₂", "length_ang": 1.694, "bond_order": 0.9, "charge": -1.01, "hydrogen_bonds_accepted": 0, "angle_from_the_leaving_atom": 127}, {"atoms": "Si2–N3", "group": "NH₃", "length_ang": 1.999, "bond_order": 0.43, "charge": -0.76, "hydrogen_bonds_accepted": 0, "angle_from_the_leaving_atom": 93}, {"atoms": "Si2–N4", "group": "NH₃", "length_ang": 1.872, "bond_order": 0.54, "charge": -0.78, "hydrogen_bonds_accepted": 0, "angle_from_the_leaving_atom": 112}, {"atoms": "Si2–O14", "group": "OH₂", "length_ang": 1.795, "bond_order": 0.5, "charge": -0.78, "hydrogen_bonds_accepted": 0, "angle_from_the_leaving_atom": 94}], "other_changing_bonds": [{"atoms": "O8–H20", "length_ang": 1.219, "bond_order": 0.42}, {"atoms": "O14–H20", "length_ang": 1.199, "bond_order": 0.42}]}, {"point": "intermediate 2", "what": "an adduct", "molecules": "Si₃H₁₅N₄O⁺ + HSO₄⁻ + 2 H₂O", "free_energy_at_25_C_kJ_per_mol": {"ωB97M-V": -91.6, "PBE0-D3(BJ)": -93.1, "r²SCAN-D4": -94.2, "LC-ωPBE-D3(BJ)": -98.8, "ωB97M-V in C-PCM": -98.7}, "energy_without_thermal_terms_by_ωB97M-V_kJ_per_mol": -169.4, "centre": "Si2", "centre's_charge": 1.74, "centre's_neighbours": [{"atoms": "Si2–N5", "group": "N(Si)(Si), which leaves", "length_ang": 1.754, "bond_order": 0.67, "charge": -1.35, "hydrogen_bonds_accepted": 0}, {"atoms": "Si2–N1", "group": "NH₂", "length_ang": 1.707, "bond_order": 0.85, "charge": -1.02, "hydrogen_bonds_accepted": 0, "angle_from_the_leaving_atom": 117}, {"atoms": "Si2–N3", "group": "NH₃", "length_ang": 1.959, "bond_order": 0.45, "charge": -0.76, "hydrogen_bonds_accepted": 0, "angle_from_the_leaving_atom": 93}, {"atoms": "Si2–N4", "group": "NH₃", "length_ang": 1.999, "bond_order": 0.43, "charge": -0.76, "hydrogen_bonds_accepted": 0, "angle_from_the_leaving_atom": 92}, {"atoms": "Si2–O14", "group": "OH", "length_ang": 1.666, "bond_order": 0.71, "charge": -0.86, "hydrogen_bonds_accepted": 1, "angle_from_the_leaving_atom": 115}]}, {"point": "saddle 3", "what": "Between the two ends of its descents, H17 moves from O10 to N1.", "unstable_mode_per_cm": "870i", "that_mode_mostly_changes": ["N1–H17", "O10–H17"], "free_energy_at_25_C_kJ_per_mol": {"ωB97M-V": -85.7, "PBE0-D3(BJ)": -94.4, "r²SCAN-D4": -98.0, "LC-ωPBE-D3(BJ)": -97.4, "ωB97M-V in C-PCM": -85.8}, "energy_without_thermal_terms_by_ωB97M-V_kJ_per_mol": -160.1, "centre": "Si2", "centre's_charge": 1.75, "centre's_neighbours": [{"atoms": "Si2–N5", "group": "N(Si)(Si), which leaves", "length_ang": 1.744, "bond_order": 0.71, "charge": -1.34, "hydrogen_bonds_accepted": 0}, {"atoms": "Si2–N1", "group": "NH₂", "length_ang": 1.788, "bond_order": 0.68, "charge": -0.9, "hydrogen_bonds_accepted": 1, "angle_from_the_leaving_atom": 119}, {"atoms": "Si2–N3", "group": "NH₃", "length_ang": 1.964, "bond_order": 0.46, "charge": -0.76, "hydrogen_bonds_accepted": 0, "angle_from_the_leaving_atom": 94}, {"atoms": "Si2–N4", "group": "NH₃", "length_ang": 1.976, "bond_order": 0.44, "charge": -0.76, "hydrogen_bonds_accepted": 0, "angle_from_the_leaving_atom": 93}, {"atoms": "Si2–O14", "group": "OH", "length_ang": 1.637, "bond_order": 0.8, "charge": -0.91, "hydrogen_bonds_accepted": 0, "angle_from_the_leaving_atom": 118}], "other_changing_bonds": [{"atoms": "N1–H17", "length_ang": 1.337, "bond_order": 0.38}, {"atoms": "O10–H17", "length_ang": 1.179, "bond_order": 0.46}]}, {"point": "intermediate 3", "what": "an adduct", "molecules": "Si₃H₁₆N₄O²⁺ + SO₄²⁻ + 2 H₂O", "free_energy_at_25_C_kJ_per_mol": {"ωB97M-V": -87.2, "PBE0-D3(BJ)": -94.8, "r²SCAN-D4": -94.4, "LC-ωPBE-D3(BJ)": -99.8, "ωB97M-V in C-PCM": -82.5}, "energy_without_thermal_terms_by_ωB97M-V_kJ_per_mol": -174.4, "centre": "Si2", "centre's_charge": 1.76, "centre's_neighbours": [{"atoms": "Si2–N5", "group": "N(Si)(Si), which leaves", "length_ang": 1.73, "bond_order": 0.74, "charge": -1.34, "hydrogen_bonds_accepted": 0}, {"atoms": "Si2–N1", "group": "NH₃", "length_ang": 1.861, "bond_order": 0.57, "charge": -0.79, "hydrogen_bonds_accepted": 0, "angle_from_the_leaving_atom": 117}, {"atoms": "Si2–N3", "group": "NH₃", "length_ang": 1.955, "bond_order": 0.47, "charge": -0.77, "hydrogen_bonds_accepted": 0, "angle_from_the_leaving_atom": 95}, {"atoms": "Si2–N4", "group": "NH₃", "length_ang": 1.944, "bond_order": 0.47, "charge": -0.77, "hydrogen_bonds_accepted": 0, "angle_from_the_leaving_atom": 96}, {"atoms": "Si2–O14", "group": "OH", "length_ang": 1.632, "bond_order": 0.82, "charge": -0.9, "hydrogen_bonds_accepted": 0, "angle_from_the_leaving_atom": 118}]}, {"point": "saddle 4", "what": "Between the two ends of its descents, Si2–O12 forms.", "unstable_mode_per_cm": "44i", "that_mode_mostly_changes": ["Si2–O12"], "free_energy_at_25_C_kJ_per_mol": {"ωB97M-V": -55.4, "PBE0-D3(BJ)": -54.1, "r²SCAN-D4": -55.5, "LC-ωPBE-D3(BJ)": -64.6, "ωB97M-V in C-PCM": -50.8}, "energy_without_thermal_terms_by_ωB97M-V_kJ_per_mol": -149.6, "centre": "Si2", "centre's_charge": 1.76, "centre's_neighbours": [{"atoms": "Si2–N5", "group": "N(Si)(Si), which leaves", "length_ang": 1.745, "bond_order": 0.74, "charge": -1.32, "hydrogen_bonds_accepted": 0}, {"atoms": "Si2–N1", "group": "NH₃", "length_ang": 1.964, "bond_order": 0.46, "charge": -0.75, "hydrogen_bonds_accepted": 0, "angle_from_the_leaving_atom": 91}, {"atoms": "Si2–N3", "group": "NH₃", "length_ang": 1.922, "bond_order": 0.5, "charge": -0.77, "hydrogen_bonds_accepted": 0, "angle_from_the_leaving_atom": 93}, {"atoms": "Si2–N4", "group": "NH₃", "length_ang": 1.872, "bond_order": 0.57, "charge": -0.76, "hydrogen_bonds_accepted": 0, "angle_from_the_leaving_atom": 142}, {"atoms": "Si2–O12", "group": "O(S)", "length_ang": 2.84, "bond_order": 0.06, "charge": -1.0, "hydrogen_bonds_accepted": 1, "angle_from_the_leaving_atom": 74}, {"atoms": "Si2–O14", "group": "OH", "length_ang": 1.656, "bond_order": 0.74, "charge": -0.9, "hydrogen_bonds_accepted": 0, "angle_from_the_leaving_atom": 112}]}, {"point": "intermediate 4", "what": "an adduct", "molecules": "Si₃H₁₆N₄SO₅ + 2 H₂O", "free_energy_at_25_C_kJ_per_mol": {"ωB97M-V": -128.1, "PBE0-D3(BJ)": -124.3, "r²SCAN-D4": -125.2, "LC-ωPBE-D3(BJ)": -137.8, "ωB97M-V in C-PCM": -133.5}, "energy_without_thermal_terms_by_ωB97M-V_kJ_per_mol": -222.8, "centre": "Si2", "centre's_charge": 1.71, "centre's_neighbours": [{"atoms": "Si2–N5", "group": "N(Si)(Si), which leaves", "length_ang": 1.807, "bond_order": 0.63, "charge": -1.32, "hydrogen_bonds_accepted": 0}, {"atoms": "Si2–N1", "group": "NH₃", "length_ang": 1.95, "bond_order": 0.47, "charge": -0.75, "hydrogen_bonds_accepted": 0, "angle_from_the_leaving_atom": 94}, {"atoms": "Si2–N3", "group": "NH₃", "length_ang": 1.948, "bond_order": 0.47, "charge": -0.75, "hydrogen_bonds_accepted": 0, "angle_from_the_leaving_atom": 93}, {"atoms": "Si2–N4", "group": "NH₃", "length_ang": 1.987, "bond_order": 0.46, "charge": -0.75, "hydrogen_bonds_accepted": 0, "angle_from_the_leaving_atom": 177}, {"atoms": "Si2–O12", "group": "O(S)", "length_ang": 1.816, "bond_order": 0.48, "charge": -0.94, "hydrogen_bonds_accepted": 0, "angle_from_the_leaving_atom": 89}, {"atoms": "Si2–O14", "group": "OH", "length_ang": 1.716, "bond_order": 0.61, "charge": -0.91, "hydrogen_bonds_accepted": 0, "angle_from_the_leaving_atom": 93}]}, {"point": "saddle 5", "what": "Between the two ends of its descents, H29 moves from N4 to O15 and H32 moves from O15 to N5.", "unstable_mode_per_cm": "956i", "that_mode_mostly_changes": ["O15–H29", "N4–H29"], "free_energy_at_25_C_kJ_per_mol": {"ωB97M-V": -44.8, "PBE0-D3(BJ)": -48.8, "r²SCAN-D4": -53.4, "LC-ωPBE-D3(BJ)": -61.1, "ωB97M-V in C-PCM": -46.4}, "energy_without_thermal_terms_by_ωB97M-V_kJ_per_mol": -133.1, "centre": "Si2", "centre's_charge": 1.7, "centre's_neighbours": [{"atoms": "Si2–N5", "group": "NH(Si)(Si), which leaves", "length_ang": 1.993, "bond_order": 0.45, "charge": -1.09, "hydrogen_bonds_accepted": 0}, {"atoms": "Si2–N1", "group": "NH₃", "length_ang": 1.954, "bond_order": 0.48, "charge": -0.76, "hydrogen_bonds_accepted": 0, "angle_from_the_leaving_atom": 180}, {"atoms": "Si2–N3", "group": "NH₃", "length_ang": 1.94, "bond_order": 0.49, "charge": -0.76, "hydrogen_bonds_accepted": 0, "angle_from_the_leaving_atom": 92}, {"atoms": "Si2–N4", "group": "NH₃", "length_ang": 1.866, "bond_order": 0.59, "charge": -0.86, "hydrogen_bonds_accepted": 0, "angle_from_the_leaving_atom": 88}, {"atoms": "Si2–O8", "group": "O(S)", "length_ang": 1.791, "bond_order": 0.52, "charge": -0.94, "hydrogen_bonds_accepted": 0, "angle_from_the_leaving_atom": 88}, {"atoms": "Si2–O14", "group": "OH", "length_ang": 1.707, "bond_order": 0.63, "charge": -0.93, "hydrogen_bonds_accepted": 0, "angle_from_the_leaving_atom": 90}], "other_changing_bonds": [{"atoms": "N4–H29", "length_ang": 1.251, "bond_order": 0.48}, {"atoms": "O15–H29", "length_ang": 1.261, "bond_order": 0.39}, {"atoms": "O15–H32", "length_ang": 1.851, "bond_order": 0.08}]}, {"point": "intermediate 5", "what": "an adduct", "molecules": "Si₃H₁₆N₄SO₅ + 2 H₂O", "free_energy_at_25_C_kJ_per_mol": {"ωB97M-V": -60.7, "PBE0-D3(BJ)": -56.8, "r²SCAN-D4": -57.5, "LC-ωPBE-D3(BJ)": -71.2, "ωB97M-V in C-PCM": -58.6}, "energy_without_thermal_terms_by_ωB97M-V_kJ_per_mol": -157.4, "centre": "Si2", "centre's_charge": 1.7, "centre's_neighbours": [{"atoms": "Si2–N5", "group": "NH(Si)(Si), which leaves", "length_ang": 2.023, "bond_order": 0.42, "charge": -1.07, "hydrogen_bonds_accepted": 0}, {"atoms": "Si2–N1", "group": "NH₃", "length_ang": 1.957, "bond_order": 0.47, "charge": -0.76, "hydrogen_bonds_accepted": 0, "angle_from_the_leaving_atom": 173}, {"atoms": "Si2–N3", "group": "NH₂", "length_ang": 1.797, "bond_order": 0.67, "charge": -1.0, "hydrogen_bonds_accepted": 1, "angle_from_the_leaving_atom": 92}, {"atoms": "Si2–N4", "group": "NH₃", "length_ang": 1.957, "bond_order": 0.48, "charge": -0.76, "hydrogen_bonds_accepted": 0, "angle_from_the_leaving_atom": 88}, {"atoms": "Si2–O8", "group": "O(S)", "length_ang": 1.831, "bond_order": 0.48, "charge": -0.95, "hydrogen_bonds_accepted": 0, "angle_from_the_leaving_atom": 85}, {"atoms": "Si2–O14", "group": "OH", "length_ang": 1.706, "bond_order": 0.64, "charge": -0.92, "hydrogen_bonds_accepted": 0, "angle_from_the_leaving_atom": 91}]}, {"point": "saddle 6", "what": "Between the two ends of its descents, Si2–N5 breaks.", "unstable_mode_per_cm": "123i", "that_mode_mostly_changes": ["Si2–N5"], "free_energy_at_25_C_kJ_per_mol": {"ωB97M-V": -55.1, "PBE0-D3(BJ)": -47.8, "r²SCAN-D4": -53.2, "LC-ωPBE-D3(BJ)": -59.0, "ωB97M-V in C-PCM": -57.4}, "energy_without_thermal_terms_by_ωB97M-V_kJ_per_mol": -144.5, "centre": "Si2", "centre's_charge": 1.75, "centre's_neighbours": [{"atoms": "Si2–N5", "group": "NH(Si)(Si), which leaves", "length_ang": 2.573, "bond_order": 0.16, "charge": -1.13, "hydrogen_bonds_accepted": 0}, {"atoms": "Si2–N1", "group": "NH₃", "length_ang": 1.903, "bond_order": 0.5, "charge": -0.77, "hydrogen_bonds_accepted": 0, "angle_from_the_leaving_atom": 176}, {"atoms": "Si2–N3", "group": "NH₃", "length_ang": 1.938, "bond_order": 0.48, "charge": -0.77, "hydrogen_bonds_accepted": 0, "angle_from_the_leaving_atom": 88}, {"atoms": "Si2–N4", "group": "NH₂", "length_ang": 1.768, "bond_order": 0.73, "charge": -0.99, "hydrogen_bonds_accepted": 1, "angle_from_the_leaving_atom": 84}, {"atoms": "Si2–O8", "group": "O(S)", "length_ang": 1.777, "bond_order": 0.54, "charge": -0.94, "hydrogen_bonds_accepted": 0, "angle_from_the_leaving_atom": 85}, {"atoms": "Si2–O14", "group": "OH", "length_ang": 1.681, "bond_order": 0.7, "charge": -0.91, "hydrogen_bonds_accepted": 0, "angle_from_the_leaving_atom": 80}]}, {"point": "the products' complex", "molecules": "SiH₉N₃SO₅ + Si₂H₇N + 2 H₂O", "free_energy_at_25_C_kJ_per_mol": {"ωB97M-V": -116.2, "PBE0-D3(BJ)": -111.3, "r²SCAN-D4": -116.7, "LC-ωPBE-D3(BJ)": -119.8, "ωB97M-V in C-PCM": -121.5}, "energy_without_thermal_terms_by_ωB97M-V_kJ_per_mol": -193.3, "centre": "Si2", "centre's_charge": 1.78, "centre's_neighbours": [{"atoms": "Si2–N5", "group": "NH(Si)(Si), which leaves", "length_ang": 3.902, "bond_order": 0, "charge": -1.17, "hydrogen_bonds_accepted": 1}, {"atoms": "Si2–N1", "group": "NH₂", "length_ang": 1.695, "bond_order": 0.87, "charge": -1.03, "hydrogen_bonds_accepted": 0}, {"atoms": "Si2–N3", "group": "NH₃", "length_ang": 1.931, "bond_order": 0.48, "charge": -0.78, "hydrogen_bonds_accepted": 0}, {"atoms": "Si2–N4", "group": "NH₃", "length_ang": 1.949, "bond_order": 0.45, "charge": -0.76, "hydrogen_bonds_accepted": 0}, {"atoms": "Si2–O12", "group": "O(S)", "length_ang": 1.713, "bond_order": 0.57, "charge": -0.96, "hydrogen_bonds_accepted": 1}, {"atoms": "Si2–O14", "group": "OH", "length_ang": 1.659, "bond_order": 0.74, "charge": -0.9, "hydrogen_bonds_accepted": 0}]}], "another_path": {"mechanism": "associative: the centre takes a new group, and the bond breaks afterwards", "points": ["the reactants' complex", {"point": "saddle 7", "what": "Between the two ends of its descents, Si2–O12 forms.", "unstable_mode_per_cm": "106i", "that_mode_mostly_changes": ["Si2–O12"], "free_energy_at_25_C_kJ_per_mol": {"ωB97M-V": -12.1, "PBE0-D3(BJ)": -14.9, "r²SCAN-D4": -9.8, "LC-ωPBE-D3(BJ)": -17.7, "ωB97M-V in C-PCM": -18.0}, "energy_without_thermal_terms_by_ωB97M-V_kJ_per_mol": -94.0, "centre": "Si2", "centre's_charge": 1.75, "centre's_neighbours": [{"atoms": "Si2–N5", "group": "N(Si)(Si), which leaves", "length_ang": 1.703, "bond_order": 0.85, "charge": -1.3, "hydrogen_bonds_accepted": 0}, {"atoms": "Si2–N1", "group": "NH₃", "length_ang": 1.828, "bond_order": 0.6, "charge": -0.79, "hydrogen_bonds_accepted": 0, "angle_from_the_leaving_atom": 116}, {"atoms": "Si2–N3", "group": "NH₂", "length_ang": 1.713, "bond_order": 0.81, "charge": -1.04, "hydrogen_bonds_accepted": 0, "angle_from_the_leaving_atom": 103}, {"atoms": "Si2–N4", "group": "NH₃", "length_ang": 1.831, "bond_order": 0.61, "charge": -0.78, "hydrogen_bonds_accepted": 0, "angle_from_the_leaving_atom": 126}, {"atoms": "Si2–O12", "group": "O(S)", "length_ang": 2.304, "bond_order": 0.2, "charge": -1.0, "hydrogen_bonds_accepted": 0, "angle_from_the_leaving_atom": 78}]}, {"point": "intermediate 6", "what": "an adduct", "molecules": "Si₃H₁₄N₄SO₄ + 3 H₂O", "free_energy_at_25_C_kJ_per_mol": {"ωB97M-V": -82.3, "PBE0-D3(BJ)": -82.1, "r²SCAN-D4": -80.5, "LC-ωPBE-D3(BJ)": -90.3, "ωB97M-V in C-PCM": -90.6}, "energy_without_thermal_terms_by_ωB97M-V_kJ_per_mol": -157.8, "centre": "Si2", "centre's_charge": 1.72, "centre's_neighbours": [{"atoms": "Si2–N5", "group": "N(Si)(Si), which leaves", "length_ang": 1.751, "bond_order": 0.68, "charge": -1.34, "hydrogen_bonds_accepted": 0}, {"atoms": "Si2–N1", "group": "NH₃", "length_ang": 1.941, "bond_order": 0.47, "charge": -0.76, "hydrogen_bonds_accepted": 0, "angle_from_the_leaving_atom": 94}, {"atoms": "Si2–N3", "group": "NH₂", "length_ang": 1.697, "bond_order": 0.88, "charge": -1.01, "hydrogen_bonds_accepted": 0, "angle_from_the_leaving_atom": 122}, {"atoms": "Si2–N4", "group": "NH₃", "length_ang": 1.981, "bond_order": 0.44, "charge": -0.76, "hydrogen_bonds_accepted": 0, "angle_from_the_leaving_atom": 92}, {"atoms": "Si2–O12", "group": "O(S)", "length_ang": 1.702, "bond_order": 0.63, "charge": -0.94, "hydrogen_bonds_accepted": 0, "angle_from_the_leaving_atom": 110}]}, {"point": "saddle 8", "what": "Between the two ends of its descents, Si2–O14 forms.", "unstable_mode_per_cm": "92i", "that_mode_mostly_changes": ["Si2–O14"], "free_energy_at_25_C_kJ_per_mol": {"ωB97M-V": -47.5, "PBE0-D3(BJ)": -41.9, "r²SCAN-D4": -42.4, "LC-ωPBE-D3(BJ)": -51.7, "ωB97M-V in C-PCM": -58.1}, "energy_without_thermal_terms_by_ωB97M-V_kJ_per_mol": -131.2, "centre": "Si2", "centre's_charge": 1.7, "centre's_neighbours": [{"atoms": "Si2–N5", "group": "N(Si)(Si), which leaves", "length_ang": 1.763, "bond_order": 0.68, "charge": -1.33, "hydrogen_bonds_accepted": 0}, {"atoms": "Si2–N1", "group": "NH₂", "length_ang": 1.738, "bond_order": 0.78, "charge": -1.01, "hydrogen_bonds_accepted": 0, "angle_from_the_leaving_atom": 104}, {"atoms": "Si2–N3", "group": "NH₃", "length_ang": 1.936, "bond_order": 0.48, "charge": -0.75, "hydrogen_bonds_accepted": 0, "angle_from_the_leaving_atom": 97}, {"atoms": "Si2–N4", "group": "NH₃", "length_ang": 1.924, "bond_order": 0.5, "charge": -0.76, "hydrogen_bonds_accepted": 0, "angle_from_the_leaving_atom": 98}, {"atoms": "Si2–O12", "group": "O(S)", "length_ang": 1.767, "bond_order": 0.55, "charge": -0.94, "hydrogen_bonds_accepted": 0, "angle_from_the_leaving_atom": 95}, {"atoms": "Si2–O14", "group": "OH₂", "length_ang": 2.512, "bond_order": 0.15, "charge": -0.78, "hydrogen_bonds_accepted": 0, "angle_from_the_leaving_atom": 173}]}, {"point": "intermediate 7", "what": "an adduct", "molecules": "Si₃H₁₆N₄SO₅ + 2 H₂O", "free_energy_at_25_C_kJ_per_mol": {"ωB97M-V": -58.4, "PBE0-D3(BJ)": -55.5, "r²SCAN-D4": -55.2, "LC-ωPBE-D3(BJ)": -66.6, "ωB97M-V in C-PCM": -67.1}, "energy_without_thermal_terms_by_ωB97M-V_kJ_per_mol": -146.4, "centre": "Si2", "centre's_charge": 1.69, "centre's_neighbours": [{"atoms": "Si2–N5", "group": "N(Si)(Si), which leaves", "length_ang": 1.801, "bond_order": 0.64, "charge": -1.32, "hydrogen_bonds_accepted": 0}, {"atoms": "Si2–N1", "group": "NH₂", "length_ang": 1.769, "bond_order": 0.7, "charge": -1.02, "hydrogen_bonds_accepted": 0, "angle_from_the_leaving_atom": 96}, {"atoms": "Si2–N3", "group": "NH₃", "length_ang": 1.943, "bond_order": 0.47, "charge": -0.74, "hydrogen_bonds_accepted": 0, "angle_from_the_leaving_atom": 93}, {"atoms": "Si2–N4", "group": "NH₃", "length_ang": 1.946, "bond_order": 0.48, "charge": -0.75, "hydrogen_bonds_accepted": 0, "angle_from_the_leaving_atom": 94}, {"atoms": "Si2–O12", "group": "O(S)", "length_ang": 1.832, "bond_order": 0.48, "charge": -0.94, "hydrogen_bonds_accepted": 0, "angle_from_the_leaving_atom": 88}, {"atoms": "Si2–O14", "group": "OH₂", "length_ang": 1.955, "bond_order": 0.39, "charge": -0.71, "hydrogen_bonds_accepted": 0, "angle_from_the_leaving_atom": 173}]}, {"point": "saddle 9", "what": "Between the two ends of its descents, H17 moves from O15 to N1 and H34 moves from O14 to O15.", "unstable_mode_per_cm": "1045i", "that_mode_mostly_changes": ["N1–H17", "O15–H17"], "free_energy_at_25_C_kJ_per_mol": {"ωB97M-V": -38.9, "PBE0-D3(BJ)": -45.9, "r²SCAN-D4": -49.8, "LC-ωPBE-D3(BJ)": -55.5, "ωB97M-V in C-PCM": -42.1}, "energy_without_thermal_terms_by_ωB97M-V_kJ_per_mol": -116.3, "centre": "Si2", "centre's_charge": 1.69, "centre's_neighbours": [{"atoms": "Si2–N5", "group": "N(Si)(Si), which leaves", "length_ang": 1.81, "bond_order": 0.64, "charge": -1.32, "hydrogen_bonds_accepted": 0}, {"atoms": "Si2–N1", "group": "NH₂", "length_ang": 1.848, "bond_order": 0.6, "charge": -0.9, "hydrogen_bonds_accepted": 1, "angle_from_the_leaving_atom": 96}, {"atoms": "Si2–N3", "group": "NH₃", "length_ang": 1.958, "bond_order": 0.47, "charge": -0.76, "hydrogen_bonds_accepted": 0, "angle_from_the_leaving_atom": 92}, {"atoms": "Si2–N4", "group": "NH₃", "length_ang": 1.989, "bond_order": 0.46, "charge": -0.76, "hydrogen_bonds_accepted": 0, "angle_from_the_leaving_atom": 177}, {"atoms": "Si2–O12", "group": "O(S)", "length_ang": 1.786, "bond_order": 0.52, "charge": -0.94, "hydrogen_bonds_accepted": 0, "angle_from_the_leaving_atom": 91}, {"atoms": "Si2–O14", "group": "OH₂", "length_ang": 1.842, "bond_order": 0.45, "charge": -0.72, "hydrogen_bonds_accepted": 0, "angle_from_the_leaving_atom": 92}], "other_changing_bonds": [{"atoms": "N1–H17", "length_ang": 1.352, "bond_order": 0.39}, {"atoms": "O14–H34", "length_ang": 1.076, "bond_order": 0.57}, {"atoms": "O15–H17", "length_ang": 1.175, "bond_order": 0.47}, {"atoms": "O15–H34", "length_ang": 1.406, "bond_order": 0.27}]}, "intermediate 4", "saddle 5", "intermediate 5", "saddle 6", "the products' complex"]}, "net_reaction": {"about": "That bond's reaction with the neutral reagent, between separate molecules in the continuum with no explicit water, each at 1 mol/L but for water, which is pure. The form of N[Si](N)(N)OS(=O)(=O)O that is used has NH₃(Si) and O(S) in place of the named form's NH₂(Si) and OH(S), since none was found that is clearly lower by ωB97M-V. Against eight measured equilibria, ωB97M-V's net reactions are 28 kJ/mol (109%) too favourable for the four in which HF replaces a borate's OH, and 6 (47%) off on average for the rest.", "smiles": "N[Si](N)(N)N([SiH3])[SiH3] + O=S(=O)(O)O >> N[Si](N)(N)OS(=O)(=O)O + [SiH3]N[SiH3]", "free_energy_at_25_C_kJ_per_mol": {"ωB97M-V": -118.1, "PBE0-D3(BJ)": -117.4, "r²SCAN-D4": -122.5, "LC-ωPBE-D3(BJ)": -120.1, "CCSD(T)": -118.1, "ωB97M-V in C-PCM": -108.7}, "energy_without_thermal_terms_by_ωB97M-V_kJ_per_mol": -116.0}, "other_saddles_or_held_points": {"about": "These are the structures' own B3LYP-D4 energies, with no thermal terms, above the reactants' complex. None is on the paths above.", "list": [{"between": ["intermediate 5", "an adduct"], "is_a_saddle": true, "energy_kJ_per_mol": -3.9, "changing_bonds_ang": ["N–H 1.25", "O–H 1.26"]}, {"between": ["intermediate 4", "an adduct"], "is_a_saddle": true, "energy_kJ_per_mol": 3.0, "changing_bonds_ang": ["O–H 2.51"]}, {"between": ["intermediate 7", "intermediate 2"], "is_a_saddle": true, "energy_kJ_per_mol": 13.8, "changing_bonds_ang": ["Si–O 2.55", "O–H 1.50", "O–H 1.04"]}, {"between": ["intermediate 6", "an adduct"], "is_a_saddle": true, "energy_kJ_per_mol": 18.7, "changing_bonds_ang": ["N–H 1.58", "O–H 1.24", "O–H 1.18", "O–H 1.05"]}, {"between": ["the reactants' complex", "an adduct"], "is_a_saddle": true, "energy_kJ_per_mol": 34.2, "changing_bonds_ang": ["Si–O 2.32"]}]}, "starts_in_the_search": 9766, "series": ["Si–N(SiH₃)₂, with NH₂ or OH on the centre, in which what changes is the number of OH groups on the centre", "Si–N(SiH₃)₂, with NH₂ or F on the centre, in which what changes is the number of F groups on the centre", "Si(NH₂)₃ bound to N, in which what changes is the group that leaves", "Si(NH₂)₃ bound to SiH₃ through a bridge, in which what changes is the bridge", "Si(NH₂)₃–N(SiH₃)₂ with each etchant"], "structures_ang": {"the separate cluster": ["N 1.807 -1.118 0.863", "Si 0.476 -0.040 0.820", "N 1.180 1.517 1.002", "N -0.638 -0.689 1.956", "N -0.447 0.081 -0.665", "Si -1.771 -1.019 -0.920", "Si 0.114 1.170 -1.901", "H 1.645 -2.122 0.871", "H 2.655 -0.896 0.346", "H 0.599 2.352 0.958", "H 1.931 1.647 1.678", "H -1.552 -0.261 2.090", "H -0.289 -1.055 2.839", "H -2.937 -0.713 -0.053", "H -2.219 -0.906 -2.331", "H -1.373 -2.428 -0.673", "H -0.627 0.890 -3.157", "H -0.118 2.595 -1.552", "H 1.563 0.993 -2.170"], "the reactants' complex": ["N -0.897 -1.362 0.572", "Si 0.571 -1.228 -0.466", "N 1.105 0.444 -0.072", "N 1.831 -2.225 0.006", "N 0.160 -1.421 -2.094", "Si 1.369 -2.103 -3.192", "Si -1.337 -0.862 -2.839", "O -0.856 1.349 3.122", "S 0.246 0.393 3.474", "O 1.425 0.697 2.604", "O -0.217 -0.997 3.186", "O 0.609 0.532 4.891", "O -0.680 2.525 -0.582", "O -0.227 3.665 1.824", "O -2.428 0.910 0.869", "H -0.624 -1.360 1.600", "H -1.576 -0.549 0.513", "H 0.429 1.197 -0.364", "H 1.997 0.667 -0.533", "H 2.449 -1.977 0.777", "H 1.827 -3.230 -0.163", "H 2.623 -1.318 -3.143", "H 1.647 -3.518 -2.859", "H 0.770 -2.015 -4.544", "H -1.039 0.184 -3.844", "H -2.194 -0.304 -1.772", "H -2.020 -1.995 -3.503", "H -1.430 -2.225 0.398", "H 1.260 0.578 0.977", "H -0.663 3.115 -1.350", "H -0.478 3.082 0.216", "H 0.699 3.892 1.996", "H -0.394 2.843 2.351", "H -2.003 1.520 0.229", "H -1.956 1.096 1.715"], "saddle 1": ["N -0.426 1.717 0.527", "Si 0.379 0.522 -0.325", "N 0.132 -1.212 0.139", "N -0.647 0.479 -1.849", "N 1.983 0.849 -0.752", "Si 3.083 -0.317 -1.471", "Si 2.599 2.477 -0.469", "O -2.291 -1.344 1.338", "S -3.387 -0.832 0.434", "O -3.702 0.563 0.787", "O -2.860 -0.887 -0.975", "O -4.563 -1.709 0.554", "O -1.128 -2.830 -1.881", "O 1.355 0.138 2.173", "O -1.066 -0.142 3.454", "H -1.368 2.002 0.268", "H -1.468 0.716 3.657", "H -0.780 -1.293 0.686", "H 0.878 -1.567 0.747", "H 0.546 0.081 2.742", "H -0.786 1.413 -2.254", "H 2.309 -1.553 -1.730", "H 3.624 0.214 -2.743", "H 4.207 -0.610 -0.551", "H 4.008 2.455 -0.933", "H 2.558 2.822 0.970", "H 1.835 3.481 -1.244", "H -0.221 1.921 1.500", "H -1.596 0.073 -1.619", "H 1.866 0.882 2.525", "H -1.317 -3.732 -1.582", "H -0.001 -1.873 -0.656", "H -0.253 -0.106 -2.598", "H -1.896 -2.290 -1.581", "H -1.605 -0.507 2.709"], "intermediate 1": ["N -0.016 -2.281 -0.484", "Si 0.297 -0.656 -0.830", "N 0.150 -1.080 -2.758", "N -1.117 0.536 -1.043", "N 1.851 0.094 -0.991", "Si 3.121 -0.344 0.136", "Si 2.263 1.330 -2.152", "O -1.844 -0.784 2.317", "S -3.153 -1.189 1.655", "O -4.259 -0.744 2.521", "O -3.226 -0.502 0.332", "O -3.157 -2.651 1.473", "O 0.475 2.175 1.680", "O 0.229 -0.275 0.966", "O -1.656 1.771 3.289", "H -0.131 -3.014 -1.176", "H -1.815 0.846 2.971", "H -0.716 -1.590 -2.976", "H 0.159 -0.279 -3.399", "H -0.612 -0.556 1.504", "H -0.912 1.448 -0.617", "H 3.133 0.519 1.342", "H 2.977 -1.757 0.548", "H 4.412 -0.156 -0.574", "H 3.034 2.404 -1.480", "H 1.005 1.887 -2.709", "H 3.078 0.794 -3.270", "H -0.046 -2.641 0.465", "H -1.957 0.155 -0.517", "H 1.264 2.375 2.207", "H -0.287 2.173 2.318", "H 0.922 -1.689 -3.051", "H -1.427 0.728 -2.001", "H 0.420 0.692 1.241", "H -2.461 2.260 3.063"], "saddle 2": ["N -0.072 -2.296 -0.569", "Si 0.291 -0.657 -0.794", "N 0.112 -0.973 -2.760", "N -1.059 0.628 -0.967", "N 1.876 0.042 -0.957", "Si 3.090 -0.400 0.227", "Si 2.356 1.243 -2.124", "O -1.691 -0.851 2.368", "S -3.036 -1.271 1.710", "O -4.080 -0.954 2.687", "O -3.181 -0.465 0.475", "O -2.958 -2.704 1.408", "O 0.189 2.250 1.317", "O 0.226 -0.380 0.979", "O -1.631 1.795 3.284", "H -0.218 -2.977 -1.306", "H -1.737 0.849 3.035", "H -0.778 -1.433 -2.990", "H 0.151 -0.143 -3.363", "H -0.736 -0.676 1.631", "H -0.796 1.487 -0.460", "H 3.067 0.472 1.427", "H 2.926 -1.810 0.643", "H 4.412 -0.232 -0.430", "H 3.183 2.279 -1.458", "H 1.136 1.871 -2.689", "H 3.144 0.663 -3.241", "H -0.158 -2.706 0.356", "H -1.914 0.264 -0.480", "H 0.955 2.758 1.623", "H -0.461 2.250 2.065", "H 0.852 -1.602 -3.090", "H -1.337 0.910 -1.912", "H 0.382 0.578 1.209", "H -2.507 2.190 3.149"], "intermediate 2": ["N 2.836 -0.792 -0.820", "Si 1.224 -0.339 -0.488", "N 0.913 -2.087 0.340", "N 1.654 1.488 -1.178", "N 0.035 -0.606 -1.750", "Si 0.553 -1.497 -3.151", "Si -1.596 -0.008 -1.670", "O -0.555 -0.577 3.011", "S -1.977 -1.180 2.623", "O -2.464 -1.746 3.869", "O -2.789 -0.061 2.133", "O -1.734 -2.174 1.575", "O 0.132 2.920 1.149", "O 0.636 0.343 0.914", "O -2.223 2.612 2.454", "H 3.224 -1.705 -0.601", "H -2.968 3.083 2.051", "H 1.512 -2.248 1.157", "H -0.060 -2.189 0.672", "H -0.074 -0.224 2.187", "H 1.948 1.458 -2.160", "H 1.555 -0.747 -3.953", "H 1.151 -2.802 -2.771", "H -0.638 -1.751 -3.999", "H -1.654 1.142 -0.738", "H -2.563 -1.039 -1.215", "H -2.029 0.446 -3.016", "H 3.529 -0.186 -1.249", "H 2.411 1.945 -0.659", "H 0.739 3.390 1.739", "H -0.733 2.880 1.636", "H 1.087 -2.865 -0.303", "H 0.857 2.129 -1.134", "H 0.507 1.333 0.988", "H -2.442 1.656 2.357"], "saddle 3": ["N -0.561 -1.771 -0.051", "Si 0.561 -0.478 -0.567", "N -0.938 0.775 -0.365", "N 2.012 -1.820 -0.566", "N 0.752 -0.149 -2.269", "Si 1.722 1.228 -2.725", "Si -0.030 -1.151 -3.460", "O -0.182 0.078 3.798", "S -1.290 -0.710 3.229", "O -0.672 -1.900 2.459", "O -2.052 0.087 2.238", "O -2.151 -1.268 4.268", "O -2.090 2.868 2.112", "O 1.486 0.371 0.483", "O 0.653 2.187 2.228", "H -0.303 -2.726 -0.311", "H -0.621 -1.805 1.284", "H -1.383 0.687 0.564", "H -0.643 1.751 -0.467", "H 1.131 1.126 1.030", "H 1.878 -2.593 -1.226", "H 1.272 2.442 -1.998", "H 1.575 1.448 -4.182", "H 3.156 1.010 -2.407", "H -1.491 -0.882 -3.528", "H 0.146 -2.580 -3.096", "H 0.571 -0.898 -4.788", "H -1.540 -1.649 -0.325", "H 2.161 -2.242 0.358", "H -2.368 3.309 2.929", "H -2.197 1.907 2.290", "H -1.674 0.629 -1.063", "H 2.899 -1.374 -0.821", "H 0.425 1.473 2.870", "H -0.215 2.618 2.074"], "intermediate 3": ["N -0.982 -1.411 -0.186", "Si 0.217 -0.041 -0.575", "N -1.289 1.157 -0.229", "N 1.596 -1.410 -0.607", "N 0.378 0.400 -2.240", "Si 1.292 1.845 -2.615", "Si -0.291 -0.506 -3.573", "O -0.460 0.393 3.834", "S -1.571 -0.418 3.261", "O -0.975 -1.582 2.508", "O -2.343 0.407 2.293", "O -2.443 -0.927 4.332", "O 1.638 -2.272 2.178", "O 1.145 0.733 0.522", "O 0.356 2.471 2.342", "H -0.723 -2.335 -0.550", "H -1.038 -1.517 0.876", "H -1.702 1.006 0.717", "H -1.006 2.141 -0.277", "H 0.809 1.463 1.116", "H 1.451 -2.181 -1.267", "H 0.799 2.994 -1.817", "H 1.096 2.119 -4.060", "H 2.739 1.664 -2.342", "H -1.422 0.216 -4.207", "H -0.779 -1.803 -3.046", "H 0.744 -0.751 -4.606", "H -1.944 -1.244 -0.504", "H 1.719 -1.822 0.341", "H 2.225 -1.675 2.665", "H 0.724 -1.976 2.412", "H -2.050 1.053 -0.909", "H 2.495 -0.985 -0.856", "H -0.002 1.761 2.940", "H -0.404 3.033 2.127"], "saddle 4": ["N -0.823 -0.056 2.315", "Si 0.249 -0.779 0.837", "N 1.378 -1.246 -0.647", "N 1.284 0.763 1.072", "N -1.189 -1.357 0.036", "Si -1.436 -3.088 -0.005", "Si -2.557 -0.426 -0.533", "O 1.093 2.523 -2.301", "S -0.008 1.519 -2.365", "O 0.528 0.227 -2.875", "O -1.099 2.014 -3.218", "O -0.510 1.279 -0.967", "O 3.166 1.456 -0.949", "O 0.866 -1.899 1.890", "O -0.543 3.072 1.005", "H -1.491 -0.765 2.634", "H -1.376 0.773 2.068", "H 1.102 -0.716 -1.508", "H 1.278 -2.238 -0.887", "H 1.564 -2.503 1.602", "H 2.001 0.965 0.339", "H -0.134 -3.775 -0.198", "H -2.058 -3.607 1.240", "H -2.318 -3.420 -1.149", "H -3.736 -1.306 -0.266", "H -2.788 0.799 0.261", "H -2.578 -0.175 -1.987", "H -0.266 0.206 3.137", "H 1.808 0.662 1.952", "H 2.483 1.921 -1.500", "H 3.742 2.156 -0.610", "H 2.381 -1.090 -0.504", "H 0.730 1.635 1.163", "H -0.102 3.901 0.766", "H -0.641 2.574 0.154"], "intermediate 4": ["N -0.758 1.144 1.167", "Si 0.473 -0.331 0.833", "N 1.867 -1.613 0.378", "N 1.909 1.026 1.044", "N -0.855 -1.528 0.570", "Si -1.518 -2.292 1.976", "Si -1.445 -1.875 -1.019", "O 1.817 1.889 -1.713", "S 1.266 0.576 -2.091", "O 2.315 -0.434 -2.239", "O 0.380 0.661 -3.251", "O 0.350 0.127 -0.920", "O -1.958 2.101 -2.644", "O 0.653 -0.747 2.488", "O -0.381 3.415 -0.700", "H -0.596 1.978 0.572", "H -0.767 1.465 2.140", "H 2.649 -1.620 1.039", "H 2.257 -1.463 -0.565", "H 0.631 -0.053 3.159", "H 2.816 0.613 1.281", "H -0.601 -3.246 2.654", "H -2.032 -1.333 2.989", "H -2.697 -3.097 1.547", "H -2.410 -3.005 -0.921", "H -2.189 -0.753 -1.650", "H -0.383 -2.319 -1.957", "H -1.712 0.835 0.962", "H 1.705 1.674 1.811", "H -2.550 1.463 -2.216", "H -1.189 1.560 -2.930", "H 1.472 -2.557 0.392", "H 2.059 1.603 0.203", "H -1.042 3.069 -1.341", "H 0.465 3.068 -1.049"], "saddle 5": ["N 0.478 1.302 -2.405", "Si 0.103 0.501 -0.663", "N 2.017 0.358 -0.382", "N 0.158 -1.218 -1.389", "N -0.283 -0.328 1.108", "Si -1.980 -0.940 1.297", "Si 0.234 0.707 2.497", "O -1.659 0.532 -0.980", "S -2.666 1.685 -1.338", "O -3.980 1.064 -1.307", "O -2.488 2.722 -0.312", "O -2.275 2.158 -2.671", "O 2.996 -1.677 1.472", "O 0.170 2.038 0.075", "O 0.880 -2.807 0.407", "H -0.402 1.680 -2.796", "H 1.118 2.098 -2.326", "H 2.407 1.269 -0.124", "H 2.516 0.067 -1.230", "H -0.688 2.503 0.110", "H -0.743 -1.488 -1.789", "H -1.957 -1.729 2.553", "H -2.325 -1.832 0.179", "H -2.899 0.196 1.467", "H -0.756 1.779 2.704", "H 0.214 -0.195 3.676", "H 1.608 1.198 2.306", "H 0.869 0.676 -3.115", "H 0.481 -2.087 -0.549", "H 2.332 -0.309 0.351", "H 2.901 -1.578 2.430", "H 0.265 -1.222 1.138", "H 0.837 -1.319 -2.148", "H 0.293 -3.559 0.569", "H 2.224 -2.244 1.183"], "intermediate 5": ["N 0.315 1.290 -2.484", "Si 0.153 0.595 -0.662", "N 1.925 0.578 -0.363", "N 0.312 -1.216 -1.387", "N -0.233 -0.224 1.147", "Si -1.792 -1.131 1.321", "Si 0.010 1.014 2.453", "O -1.634 0.334 -0.965", "S -2.810 1.284 -1.364", "O -2.811 2.383 -0.387", "O -2.514 1.763 -2.722", "O -4.009 0.461 -1.300", "O 3.111 -1.230 1.328", "O -0.062 2.160 -0.016", "O 1.368 -3.169 0.519", "H -0.608 1.555 -2.865", "H 0.884 2.141 -2.465", "H 2.281 1.497 -0.102", "H 2.481 0.276 -1.165", "H -0.983 2.484 -0.011", "H -0.563 -1.541 -1.805", "H -1.653 -1.894 2.586", "H -1.957 -2.085 0.212", "H -2.898 -0.172 1.463", "H -1.140 1.932 2.487", "H 0.006 0.221 3.710", "H 1.320 1.671 2.325", "H 0.752 0.667 -3.170", "H 0.601 -1.933 -0.694", "H 2.674 -0.515 0.763", "H 3.044 -0.917 2.242", "H 0.507 -0.921 1.309", "H 1.021 -1.272 -2.124", "H 0.868 -3.529 1.267", "H 2.036 -2.557 0.921"], "saddle 6": ["N 0.343 1.280 -2.658", "Si 0.090 0.533 -0.927", "N 1.976 0.654 -0.502", "N 0.335 -1.183 -1.275", "N -0.324 -0.310 1.469", "Si -1.873 -1.147 1.529", "Si 0.013 0.997 2.600", "O -1.658 0.286 -1.139", "S -2.823 1.296 -1.441", "O -2.807 2.288 -0.356", "O -2.503 1.900 -2.741", "O -4.032 0.488 -1.461", "O 3.059 -1.268 1.406", "O -0.072 2.007 -0.134", "O 1.072 -3.022 0.669", "H -0.574 1.604 -3.012", "H 0.960 2.100 -2.659", "H 2.236 1.603 -0.219", "H 2.575 0.414 -1.299", "H -0.994 2.311 -0.021", "H -0.451 -1.618 -1.756", "H -1.975 -1.939 2.785", "H -2.021 -2.077 0.393", "H -2.942 -0.128 1.543", "H -1.059 2.009 2.516", "H 0.025 0.468 3.993", "H 1.347 1.572 2.332", "H 0.717 0.619 -3.348", "H 0.760 -2.413 -0.064", "H 2.283 0.018 0.261", "H 2.965 -1.097 2.355", "H 0.428 -1.003 1.522", "H 1.178 -1.381 -1.815", "H 1.311 -3.854 0.235", "H 2.435 -2.009 1.216"], "the products' complex": ["N 1.410 0.725 -1.700", "Si 1.873 0.350 -0.113", "N 1.638 2.179 0.457", "N 2.067 -1.536 -0.569", "N -1.698 -1.084 -0.756", "Si -1.931 -0.479 -2.365", "Si -2.124 -2.644 -0.127", "O 1.355 -1.689 2.612", "S 0.626 -0.434 2.492", "O -0.789 -0.549 2.837", "O 1.292 0.696 3.130", "O 0.594 -0.097 0.934", "O -1.121 2.923 0.142", "O 3.408 0.251 0.510", "O -2.625 0.905 1.272", "H 1.174 1.662 -2.012", "H -2.607 0.281 0.518", "H 2.256 2.849 -0.012", "H 1.808 2.266 1.466", "H -2.027 0.474 1.920", "H 2.238 -2.087 0.279", "H -0.889 -0.926 -3.329", "H -3.242 -0.979 -2.847", "H -1.937 1.002 -2.346", "H -0.919 -3.486 0.096", "H -2.840 -2.530 1.169", "H -3.011 -3.307 -1.114", "H 1.405 0.058 -2.465", "H 1.229 -1.932 -1.007", "H -0.908 -0.658 -0.257", "H -1.348 3.748 0.595", "H 0.657 2.499 0.310", "H 2.852 -1.717 -1.203", "H 3.810 1.037 0.905", "H -1.675 2.229 0.580"], "saddle 7": ["N -1.157 0.454 -0.772", "Si 0.289 0.821 0.285", "N -0.386 1.641 1.629", "N 0.714 -0.720 1.177", "N 1.388 1.964 -0.337", "Si 1.826 2.073 -2.036", "Si 2.155 3.076 0.786", "O 0.681 -2.678 -0.904", "S 0.947 -1.692 -2.001", "O -0.314 -1.412 -2.729", "O 2.005 -2.166 -2.893", "O 1.383 -0.416 -1.322", "O -2.810 -1.256 0.731", "O -1.370 -1.150 3.054", "O -1.847 -3.506 -0.379", "H -0.969 -0.087 -1.642", "H -1.862 -0.105 -0.227", "H -0.881 1.148 2.369", "H -0.754 2.584 1.522", "H 1.655 -0.653 1.585", "H 0.050 -0.908 1.967", "H 2.041 3.528 -2.277", "H 3.093 1.400 -2.393", "H 0.712 1.660 -2.915", "H 3.334 3.636 0.081", "H 1.271 4.198 1.184", "H 2.624 2.363 1.996", "H 0.721 -1.562 0.563", "H -1.633 1.326 -1.037", "H -3.775 -1.204 0.670", "H -2.549 -2.119 0.304", "H -1.357 -2.014 3.494", "H -2.017 -1.244 2.313", "H -2.275 -3.761 -1.210", "H -0.933 -3.221 -0.635"], "intermediate 6": ["N 1.317 -1.049 0.510", "Si 0.243 0.568 0.547", "N 1.540 1.450 -0.099", "N -0.881 2.191 0.397", "N -0.036 0.475 2.274", "Si 1.068 1.341 3.301", "Si -1.346 -0.489 2.892", "O -1.530 0.907 -2.284", "S -2.086 -0.059 -1.334", "O -2.348 -1.366 -1.922", "O -3.203 0.475 -0.574", "O -0.921 -0.349 -0.290", "O 1.847 -1.753 -2.239", "O -0.413 -3.359 -2.092", "O 0.912 0.520 -3.551", "H 0.804 -1.851 0.887", "H 1.596 -1.307 -0.460", "H 2.446 1.044 -0.315", "H 1.496 2.430 -0.363", "H -1.839 2.037 0.726", "H -0.500 2.951 0.968", "H 2.459 0.841 3.148", "H 0.648 1.170 4.711", "H 1.073 2.790 2.969", "H -1.288 -0.483 4.371", "H -1.244 -1.890 2.409", "H -2.663 0.044 2.459", "H -0.961 2.553 -0.560", "H 2.172 -0.966 1.068", "H 1.544 -0.957 -2.735", "H 1.077 -2.367 -2.265", "H -1.119 -2.677 -2.048", "H -0.624 -3.886 -2.878", "H 0.030 0.662 -3.141", "H 0.730 0.358 -4.488"], "saddle 8": ["N 2.136 -0.131 -0.700", "Si 0.477 -0.549 -0.395", "N 1.013 -2.312 0.199", "N -0.011 1.311 -0.461", "N -0.135 -1.020 -1.980", "Si 1.014 -1.003 -3.285", "Si -1.796 -1.473 -2.199", "O -1.421 -0.477 2.829", "S -2.060 -0.385 1.513", "O -3.210 -1.259 1.371", "O -2.353 1.012 1.148", "O -1.020 -0.910 0.471", "O 1.265 2.663 1.840", "O 1.142 -0.080 1.981", "O -1.297 3.092 2.643", "H 2.895 -0.729 -0.385", "H -1.710 2.338 2.162", "H 1.369 -2.283 1.160", "H 0.225 -2.967 0.191", "H 0.341 -0.193 2.535", "H 0.177 1.690 -1.394", "H 1.542 0.351 -3.591", "H 2.158 -1.924 -3.070", "H 0.309 -1.475 -4.507", "H -2.033 -1.722 -3.643", "H -2.732 -0.402 -1.775", "H -2.155 -2.717 -1.472", "H 2.444 0.838 -0.676", "H 0.512 1.894 0.212", "H 1.890 3.366 2.070", "H 0.389 2.924 2.222", "H 1.749 -2.723 -0.384", "H -1.006 1.464 -0.256", "H 1.359 0.876 2.048", "H -1.468 2.915 3.580"], "intermediate 7": ["N 2.121 -0.030 -0.788", "Si 0.484 -0.457 -0.273", "N 1.051 -2.243 0.241", "N -0.150 1.369 -0.506", "N -0.103 -0.997 -1.888", "Si 1.100 -1.073 -3.135", "Si -1.758 -1.415 -2.165", "O -1.343 -0.549 2.801", "S -2.103 -0.441 1.540", "O -3.260 -1.316 1.493", "O -2.434 0.966 1.245", "O -1.150 -0.921 0.414", "O 1.437 2.538 1.959", "O 0.931 0.014 1.571", "O -1.155 3.063 2.541", "H 2.905 -0.479 -0.317", "H -1.634 2.302 2.138", "H 1.460 -2.289 1.179", "H 0.261 -2.894 0.228", "H 0.226 -0.181 2.243", "H -0.210 1.589 -1.504", "H 1.641 0.237 -3.582", "H 2.226 -2.002 -2.854", "H 0.426 -1.643 -4.340", "H -1.952 -1.646 -3.623", "H -2.707 -0.335 -1.792", "H -2.194 -2.666 -1.490", "H 2.355 0.953 -0.910", "H 0.454 2.079 -0.080", "H 2.043 2.770 2.679", "H 0.530 2.806 2.264", "H 1.751 -2.619 -0.406", "H -1.088 1.505 -0.105", "H 1.233 0.963 1.743", "H -1.395 3.043 3.480"], "saddle 9": ["N -0.558 1.590 1.145", "Si -0.080 0.296 -0.086", "N 0.678 -0.956 -1.387", "N 1.479 1.454 -0.514", "N -1.446 -0.828 0.297", "Si -2.925 -0.685 -0.597", "Si -1.256 -2.037 1.522", "O -0.068 3.014 -2.427", "S -0.760 1.761 -2.758", "O 0.098 0.861 -3.543", "O -2.071 1.971 -3.353", "O -1.033 1.035 -1.402", "O 3.163 -1.687 0.241", "O 1.008 -0.499 1.170", "O 0.976 1.068 3.053", "H -0.445 2.548 0.808", "H 0.183 1.432 2.264", "H 0.664 -0.539 -2.331", "H 0.100 -1.799 -1.429", "H 1.859 -0.956 0.908", "H 1.201 2.274 -1.075", "H -3.580 0.641 -0.465", "H -2.787 -1.001 -2.043", "H -3.889 -1.678 -0.050", "H -0.977 -1.480 2.871", "H -2.525 -2.802 1.636", "H -0.193 -3.030 1.211", "H -1.543 1.497 1.397", "H 2.235 0.995 -1.032", "H 3.341 -2.583 0.568", "H 3.992 -1.197 0.368", "H 1.637 -1.267 -1.194", "H 1.912 1.810 0.343", "H 1.126 0.067 2.077", "H 0.485 0.708 3.807"]}, "run_times": ["search by a learned potential (OrbMol-v2) plus a model of solvation (35 atoms): 926 s on 32 vCPUs (Intel Xeon).", "convergence of saddles, with the descents to their ends, by B3LYP-D4 in C-PCM water, in PySCF, 14 runs (35 atoms): 533 to 1,981 s each on 16 vCPUs (AMD EPYC, Intel Xeon).", "relaxation of the lowest candidates by B3LYP-D4 in C-PCM water, in PySCF, 10 runs (35 atoms): 84 to 903 s each on 16 vCPUs (AMD EPYC, Intel Xeon).", "vibrations by B3LYP-D4 in C-PCM water, in PySCF, 18 runs (35 atoms): 1,071 to 1,957 s each on 32 vCPUs (AMD EPYC, Intel Xeon).", "def2-TZVPD single points in PySCF, in four functionals in SMD water, and in ωB97M-V also in C-PCM and a vacuum, 23 runs (35 atoms): 847 to 1,707 s each on 8 vCPUs (AMD EPYC, Intel Xeon).", "search by a learned potential (OrbMol-v2) plus a model of solvation, 3 runs (16 to 19 atoms): 140 to 403 s each on 16 vCPUs (AMD EPYC).", "relaxation of the lowest candidates by B3LYP-D4 in C-PCM water, in PySCF, 2 runs (16 to 19 atoms): 144 to 196 s each on 8 vCPUs (AMD EPYC).", "vibrations by B3LYP-D4 in C-PCM water, in PySCF, 3 runs (16 to 19 atoms): 163 to 234 s each on 16 vCPUs (AMD EPYC, Intel Xeon).", "relaxation of the lowest candidates by B3LYP-D4 in C-PCM water, in PySCF, 3 runs (7 to 16 atoms): 51 to 214 s each on 4 vCPUs (AMD EPYC).", "search by a learned potential (OrbMol-v2) plus a model of solvation, 2 runs (7 to 10 atoms): 133 to 141 s each on 4 vCPUs (AMD EPYC).", "vibrations by B3LYP-D4 in C-PCM water, in PySCF, 2 runs (7 to 10 atoms): 86 s each on 4 vCPUs (AMD EPYC).", "def2-TZVPD single points in PySCF, in four functionals in SMD water, and in ωB97M-V also in C-PCM and a vacuum, 5 runs (7 to 19 atoms): 83 to 308 s each on 4 vCPUs (AMD EPYC)."]}